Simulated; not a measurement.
{"fragment": "CH3NH", "formula": "CH4N", "face": "Ir(111)", "about": "Part of a network of reactions for the thermal atomic layer deposition of Ir on itself. The slab was cut from the crystal at rev-vdW-DF2's lattice (a = 3.859 Å), and is 11.1 Å thick, with its lowest 67% of atoms held. In rev-vdW-DF2's tests of this slab with Cl, CO and an adatom, a finer k-mesh than the energies' moved an energy of adsorption by up to 0.02 eV (1.0%), a wider cell (where the site was the same) by 0.05 eV (2.3%), and more held layers by 0.06 eV (2.9%), where the percentages are of those energies' mean size.", "method": "Plane-wave PAW DFT. rev-vdW-DF2 made the structures and vibrations, from starts that learned potentials proposed, and r²SCAN+rVV10, optB88-vdW and RPBE are single points on those structures. optB88-vdW is close kin to rev-vdW-DF2, so their agreement shows little, and RPBE has no dispersion, so it binds large fragments too weakly. A star marks what is adsorbed. Each fragment is alone in its cell on a clean face, where a film that grows is crowded and rough. Energies are electronic, with no zero-point energy unless they say so. The slab is Ir96, with its lowest 64 atoms held, in a cell of 1.03 nm² by 27.5 Å, with a dipole correction. Its k-mesh is 2×2 shifted for structures and 3×3 shifted for energies, which are extrapolated from a Gaussian smearing of 0.2 eV. Each energy had a search for lower electronic states. rev-vdW-DF2's also tested for a magnet, and the other methods have spin only where it found one. Free molecules and solids were relaxed in rev-vdW-DF2 too, in cells and meshes of their own, and each method has one cutoff for them and the slab. Atoms count as bonded within 1.22 times the sum of their covalent radii plus 0.1 Å, and hollows of different stacking aren't told apart. Wavenumbers are with the slab held still, so by the reduced mass the stretch of a bond to one of its atoms is too low, by up to about half where that atom is much the lighter.", "search": "The learned potential PET-MAD relaxed 40 starts, which were made by docking it at random sites. It then tried 16 changes to the lowest. Another learned potential relaxed 96 more starts. DFT relaxed 3 of the proposed structures.", "known_errors": ["Against 9 binding energies of H, O and small molecules on Ru, Rh and Ir, derived from measurements, the mean absolute error was 0.33 eV (29% of the mean size) in rev-vdW-DF2, 0.49 (43%) in r²SCAN+rVV10, 0.33 (29%) in optB88-vdW and 0.29 (25%) in RPBE. In rev-vdW-DF2, all of them were too strong. RPBE's error is mostly that of NH₃ and two alkanes, which it binds too weakly or not at all. In rev-vdW-DF2, 7 differences between them of over 0.2 eV (0.61 on average) were 25% off, and 100% had the right sign. So rev-vdW-DF2 missed our pass mark (0.2 eV and 25%, with differences under 50% off and 85% right in sign). Trends between faces are barely tested. No measured case had a halogen, a precursor or a large ligand, or was on Mo or a compound.", "A random 75 early fragments were searched again, about three times as hard and from another seed. In rev-vdW-DF2 that found a state over 0.1 eV lower (3% of a mean formation energy) in 6 of them, by at most 0.8 eV. The larger ones among them had had about 50 to 65 starts on PET-MAD, where later ones have 112."], "first_starts_that_became_something_else_on_PET-MAD": {"CH2NH* + H*": 2}, "formation_energy_eV": {"reaction": "CH4(g) + NH3(g) → CH3NH* + 1.5 H2(g)", "rev-vdW-DF2": 0.3, "r²SCAN+rVV10": 0.28, "optB88-vdW": 0.3, "RPBE": 1.22, "range": "0.94 eV, 179% of their mean size (0.02 eV without RPBE)", "signs": "agree"}, "in_rev-vdW-DF2": {"bonded": "N to 2 Ir", "bonds_to_the_slab_Å": {"N5–Ir(s)": [2.11, 2.11]}, "own_bonds_Å": {"C1–H2": 1.1, "C1–H3": 1.1, "C1–H4": 1.1, "C1–N5": 1.47, "N5–H6": 1.03}, "bader_charge_e": -0.16, "bader_charges_e": {"C1": 0.31, "H2": 0.03, "H3": 0.03, "H4": 0.03, "N5": -0.93, "H6": 0.37}, "work_function_eV": {"clean": 5.75, "with_it": 4.96}, "d_band_centre_of_the_bonded_atoms_when_clean_eV": -2.13, "largest_move_of_a_slab_atom_Å": 0.11, "wavenumbers_cm-1": "128 145 193 295 364 464 819 1005 1035 1079 1322 1382 1397 1418 2884 2964 3000 3325", "poses_and_their_eV_above_it_on_the_structures_mesh": [["N to 2 Ir", 0.0], ["N to 2 Ir", 0.03], ["N to 1 Ir", 0.47]], "structure_Å": "C1 0.00 0.00 2.80; H2 -0.90 -0.12 3.42; H3 0.90 -0.12 3.42; H4 0.00 1.02 2.38; N5 0.00 -1.01 1.73; H6 0.01 -1.94 2.16; Ir(s) -1.35 -0.94 0.11; Ir(s) 1.35 -0.94 0.11"}, "run_times": ["a search for a fragment's poses with the learned potential PET-MAD (102 atoms): 280 s on 16 vCPUs (AMD EPYC).", "relaxations with a learned potential, and not DFT (102 atoms): 5 s on one shared H100.", "rev-vdW-DF2 relaxation of a slab, 4 runs (96 to 102 atoms): 58 to 366 s each on 16 vCPUs (AMD EPYC).", "rev-vdW-DF2 single point on a slab, with a search for lower electronic states, 3 runs (96 to 102 atoms): 30 to 677 s each on 16 vCPUs (AMD EPYC).", "r²SCAN+rVV10 single point on a slab, with a search for lower electronic states, 2 runs (96 to 102 atoms): 206 to 335 s each on 16 vCPUs (AMD EPYC).", "optB88-vdW single point on a slab, with a search for lower electronic states, 2 runs (96 to 102 atoms): 52 to 99 s each on 16 vCPUs (AMD EPYC).", "RPBE single point on a slab, with a search for lower electronic states, 2 runs (96 to 102 atoms): 39 to 92 s each on 16 vCPUs (AMD EPYC).", "rev-vdW-DF2 force constants of an adsorbate by finite differences in the DFT code (102 atoms): 1,018 s on 16 vCPUs (AMD EPYC)."]}